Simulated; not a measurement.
{"film": "amorphous In–Ga–Zn oxide (In:Ga:Zn = 2:3:1)", "defect": "none", "method": "Plane-wave PAW DFT in VASP 6.6.1, with the potentials In_d, Ga_d_GW, Zn, O and H, at 450 eV, in a periodic amorphous cell of about 72 metal atoms, made self-consistent at the one k-point (¼, ¼, ¼). Each run begins with a rough one in PBEsol, which in a charged cell gives a BRMIX warning, as it starts from neutral atoms. Every run is a single point at a structure that r²SCAN relaxed in our DFT code, in a cell that a learned potential had quenched. r²SCAN and LAK are meta-GGAs, and HSE06 is a screened hybrid. A quadrupole coupling, as NMR sees it, is C_Q = eQV_zz/h, where V_zz is the largest principal value in size of the electric field gradient at the nucleus, with the atoms at rest and no spin. η is that tensor's asymmetry, from 0 to 1, and near 1 the sign of C_Q means little. Q is 2.85783 for ²H, −25.58 for ¹⁷O, 772 for ¹¹⁵In, 107 for ⁷¹Ga and 122 for ⁶⁷Zn, in mb (Pyykkö, Mol. Phys. 116, 1328, 2018), the last good to 8%. The cores are frozen, so their polarisation is left out. Semicore r²SCAN frees the s and p shells under the metals' d shells, with their _sv_GW potentials at 520 eV. In, Ga and Zn count as bonded to O within 2.65, 2.35 and 2.5 Å, and to H within 2.45, 2.2 and 2.25, and H to O within 1.3.", "film's_making": "The film is modelled by 8 cubic, periodic and stoichiometric cells of 174 atoms, with no surface and no hydrogen of their own. A learned potential cooled each from a melt, at 10 K/ps from 1,900 to 700 K, at no pressure. r²SCAN relaxed the cells to zero pressure, though a cube keeps a shear stress of about 1 GPa, and aged them: it put a vacancy (neutral, and +2) or a proton at each O, or a hydride beside each metal atom, relaxed, undid that and relaxed again, and kept any form that was over 0.04 eV lower with no O–O or metal–metal bond. A wider search can still find lower ones. A sputtered or ALD film isn't made so, and its structure may differ.", "known_errors": "Against PySCF's r²SCAN with all electrons in 11 small molecules, the gradients at In, Ga and Zn were on average 10 to 12% too small with the usual potentials, and 2 to 4% with semicore ones, which free the next s and p shells. With either they were about 4% too small at O, and 3% too large at H. In four cells of amorphous InGaZnO₄, semicore potentials raised In's by 10%, Ga's by 9% and Zn's by 4%. No value here is corrected for that. In five defects' cells with the usual potentials, a cutoff of 600 eV or four k-points moved an element's in r²SCAN by under 1% on average. No larger cell was tried, and no second code has repeated a film.", "lab_check": "Against seven measured couplings of Zn, Ga and O in crystalline oxides and hydroxides, r²SCAN's median miss was 20%, which misses our bar of 15%, LAK's 20% and HSE06's 18%. r²SCAN's were 20 to 26% too small at three Ga, 43% at the one Zn, and up to 17% too large at three O. With semicore potentials, which we tried afterwards, its median miss was 18%. We found none at In or H, or in a film.", "series": "Quadrupole couplings: perfect cells of amorphous In–Ga–Zn oxide (In:Ga:Zn = 2:3:1)", "cell": {"name": "cell 7", "atoms": "In24 Ga36 Zn12 O102", "side_Å": 12.98, "film's_density_g/cm³": 5.81}, "¹¹⁵In": {"columns": "the atom (and its neighbours), its shortest and longest bonds in Å, C_Q in MHz in r²SCAN, LAK, HSE06 and semicore r²SCAN, and η in r²SCAN", "rows": ["0 (5 O) 2.08 2.18 251 249 263 268 0.53", "1 (5 O) 2.09 2.29 -130 -130 -136 151 0.85", "2 (5 O) 2.08 2.16 294 290 306 314 0.25", "3 (5 O) 2.06 2.18 109 108 114 117 0.78", "4 (4 O) 2.06 2.14 -170 -170 -181 -190 0.72", "5 (5 O) 2.10 2.20 201 199 213 224 0.22", "6 (5 O) 2.08 2.17 161 158 169 172 0.94", "7 (6 O) 2.20 2.34 -152 -151 -161 -169 0.98", "8 (6 O) 2.05 2.36 280 279 295 297 0.86", "9 (6 O) 2.10 2.61 157 155 164 183 0.60", "10 (4 O) 2.02 2.08 -115 -113 -122 -127 0.93", "11 (6 O) 2.08 2.40 190 188 197 205 0.80", "12 (6 O) 2.14 2.21 90 90 94 102 0.66", "13 (6 O) 2.09 2.49 241 239 254 264 0.79", "14 (6 O) 2.09 2.48 121 120 128 139 0.69", "15 (5 O) 2.10 2.22 187 186 197 206 0.81", "16 (5 O) 2.09 2.21 264 262 276 307 0.69", "17 (6 O) 2.04 2.38 -102 -101 -108 -122 0.32", "18 (5 O) 2.09 2.23 274 271 287 315 0.72", "19 (5 O) 2.07 2.33 206 203 214 233 0.97", "20 (5 O) 2.08 2.27 320 317 336 353 0.63", "21 (6 O) 2.09 2.61 173 170 181 196 0.40", "22 (6 O) 2.08 2.54 290 287 304 316 0.49", "23 (5 O) 2.07 2.18 -130 -128 -137 -154 0.75"], "mean_size_of_C_Q_MHz": {"all": {"r²SCAN": 192, "LAK": 190, "HSE06": 202, "semicore r²SCAN": 213}, "the 12 with 5 O": {"r²SCAN": 210, "LAK": 208, "HSE06": 221, "semicore r²SCAN": 235}, "the 10 with 6 O": {"r²SCAN": 179, "LAK": 178, "HSE06": 189, "semicore r²SCAN": 199}}}, "⁷¹Ga": {"columns": "the atom (and its neighbours), its shortest and longest bonds in Å, C_Q in MHz in r²SCAN, LAK, HSE06 and semicore r²SCAN, and η in r²SCAN", "rows": ["24 (4 O) 1.84 1.92 18.9 19.0 19.6 20.5 0.91", "25 (4 O) 1.83 1.89 20.6 20.7 21.5 22.4 0.78", "26 (4 O) 1.77 1.92 -26.3 -26.2 -27.4 -28.6 0.64", "27 (4 O) 1.83 1.86 11.8 11.8 12.3 13.2 0.24", "28 (4 O) 1.81 1.95 -26.3 -26.3 -27.7 -29.1 0.57", "29 (4 O) 1.84 1.91 -17.9 -18.0 -18.7 -20.1 0.90", "30 (5 O) 1.87 2.15 29.7 30.0 30.8 32.3 0.26", "31 (5 O) 1.85 2.09 -22.0 -22.2 -22.8 -23.6 0.54", "32 (5 O) 1.86 2.06 -10.0 -10.2 -10.3 -11.0 0.13", "33 (4 O) 1.80 1.86 -8.9 -8.9 -9.4 -9.9 0.49", "34 (4 O) 1.82 1.91 -12.2 -12.2 -12.8 -13.6 0.77", "35 (4 O) 1.84 1.88 -13.4 -13.3 -13.7 -15.1 0.67", "36 (5 O) 1.84 2.29 -26.8 -27.0 -28.2 -29.4 0.71", "37 (4 O) 1.81 1.85 17.1 17.1 17.8 18.7 0.33", "38 (5 O) 1.89 2.07 -20.5 -20.6 -21.2 -22.4 0.60", "39 (4 O) 1.82 1.89 15.4 15.4 15.8 16.5 0.73", "40 (5 O) 1.84 2.22 29.1 29.3 30.0 31.3 0.39", "41 (4 O) 1.84 1.88 -15.7 -15.7 -16.3 -17.5 0.34", "42 (4 O) 1.83 1.86 -7.4 -7.5 -7.8 -8.3 0.71", "43 (4 O) 1.81 1.87 -10.9 -10.8 -11.3 -12.3 0.96", "44 (4 O) 1.81 1.87 -5.9 -5.8 -6.1 -6.8 0.72", "45 (4 O) 1.84 1.92 -15.1 -15.2 -15.9 -16.4 0.57", "46 (4 O) 1.82 1.89 17.4 17.5 18.1 18.6 0.33", "47 (5 O) 1.84 2.29 18.3 18.6 18.9 20.0 0.60", "48 (4 O) 1.80 1.86 18.8 18.6 19.4 20.1 0.79", "49 (4 O) 1.84 1.90 -16.9 -16.9 -17.8 -17.9 0.87", "50 (4 O) 1.81 1.90 -20.6 -20.8 -21.6 -22.8 0.73", "51 (5 O) 1.83 2.11 13.4 13.8 13.9 13.8 0.80", "52 (4 O) 1.83 1.89 16.4 16.4 17.1 17.8 0.75", "53 (4 O) 1.77 1.87 20.6 20.7 21.6 22.3 0.40", "54 (4 O) 1.83 1.86 15.4 15.2 15.8 -17.0 0.96", "55 (4 O) 1.85 1.95 -25.4 -25.8 -26.3 -27.1 0.44", "56 (4 O) 1.79 1.88 -17.3 -17.3 -18.2 -18.6 0.29", "57 (4 O) 1.81 1.92 15.6 15.7 16.4 16.9 0.52", "58 (4 O) 1.81 1.87 14.9 14.8 15.3 15.8 0.87", "59 (4 O) 1.82 1.91 24.6 24.7 25.4 27.1 0.90"], "mean_size_of_C_Q_MHz": {"all": {"r²SCAN": 17.7, "LAK": 17.8, "HSE06": 18.4, "semicore r²SCAN": 19.3}, "the 28 with 4 O": {"r²SCAN": 16.7, "LAK": 16.7, "HSE06": 17.4, "semicore r²SCAN": 18.3}, "the 8 with 5 O": {"r²SCAN": 21.2, "LAK": 21.5, "HSE06": 22.0, "semicore r²SCAN": 23.0}}}, "⁶⁷Zn": {"columns": "the atom (and its neighbours), its shortest and longest bonds in Å, C_Q in MHz in r²SCAN, LAK, HSE06 and semicore r²SCAN, and η in r²SCAN", "rows": ["60 (5 O) 1.95 2.42 -20.7 -21.1 -21.6 -21.0 0.32", "61 (5 O) 2.03 2.14 9.6 9.7 9.6 10.7 0.86", "62 (4 O) 1.96 2.09 10.2 10.5 10.4 10.7 0.47", "63 (4 O) 1.88 2.11 24.3 24.7 24.8 25.2 0.83", "64 (4 O) 1.88 2.03 -21.2 -21.4 -22.1 -21.6 0.41", "65 (4 O) 1.95 2.05 -11.4 -11.6 -11.8 -12.0 0.58", "66 (5 O) 1.96 2.24 31.0 31.8 31.2 32.4 0.37", "67 (4 O) 1.91 1.97 15.6 15.8 16.0 -15.7 0.92", "68 (5 O) 1.86 2.22 -31.6 -31.8 -32.8 -32.0 0.43", "69 (4 O) 1.96 2.12 25.2 25.7 -25.9 27.2 0.98", "70 (5 O) 1.99 2.23 11.0 11.3 11.1 11.5 0.76", "71 (4 O) 1.85 2.02 -18.5 -18.7 -19.2 -18.9 0.62"], "mean_size_of_C_Q_MHz": {"all": {"r²SCAN": 19.2, "LAK": 19.5, "HSE06": 19.7, "semicore r²SCAN": 19.9}, "the 7 with 4 O": {"r²SCAN": 18.1, "LAK": 18.3, "HSE06": 18.6, "semicore r²SCAN": 18.8}, "the 5 with 5 O": {"r²SCAN": 20.8, "LAK": 21.1, "HSE06": 21.3, "semicore r²SCAN": 21.5}}}, "¹⁷O": {"columns": "the atom (and its neighbours), its shortest and longest bonds in Å, C_Q in MHz in r²SCAN, LAK, HSE06 and semicore r²SCAN, and η in r²SCAN", "rows": ["72 (InGaZn) 1.83 2.09 5.86 5.47 6.08 5.86 0.50", "73 (Ga3Zn) 1.87 2.29 2.39 2.26 2.51 2.39 0.78", "74 (Ga3) 1.84 1.90 6.01 5.62 6.21 6.04 0.13", "75 (Ga2Zn) 1.82 2.02 5.98 5.59 6.19 5.99 0.12", "76 (Ga2Zn) 1.80 1.96 4.99 4.69 5.14 4.99 0.54", "77 (In2Zn) 1.97 2.11 3.71 3.43 3.92 3.70 0.76", "78 (InGa2) 1.86 2.25 4.35 -4.10 4.50 4.36 0.98", "79 (Ga3) 1.81 2.11 5.38 5.03 5.58 5.39 0.30", "80 (InGa2Zn) 1.83 2.42 4.24 3.98 4.43 4.26 0.61", "81 (InGa2) 1.84 2.15 4.35 4.09 4.50 4.35 0.83", "82 (In4) 2.17 2.23 1.06 1.06 1.04 1.06 0.33", "83 (Ga2Zn) 1.83 1.93 4.85 4.44 5.09 4.86 0.35", "84 (In2Ga) 1.86 2.18 5.06 4.71 5.29 5.07 0.10", "85 (InGa2) 1.83 2.13 5.53 5.12 5.78 5.54 0.74", "86 (InGa2) 1.85 2.10 4.58 4.25 4.80 4.59 0.67", "87 (InGa2) 1.83 2.18 3.96 3.80 4.08 3.96 0.46", "88 (Ga3) 1.85 1.92 6.22 5.80 6.43 6.24 0.09", "89 (InGa2Zn) 1.99 2.18 3.53 3.36 3.64 3.53 0.69", "90 (InGa2) 1.86 2.11 4.01 3.65 4.23 4.02 0.81", "91 (InGa2) 1.83 2.18 3.05 2.84 3.21 3.05 0.12", "92 (InGa2) 1.84 2.08 5.23 4.87 5.44 5.23 0.42", "93 (In3) 2.05 2.11 4.15 3.78 4.39 4.17 0.22", "94 (InGa2) 1.82 2.10 5.16 4.82 5.40 5.17 0.45", "95 (InGa2) 1.84 2.20 4.57 4.28 4.75 4.59 0.31", "96 (Ga2Zn) 1.83 2.09 5.14 4.87 5.29 5.15 0.87", "97 (In3Ga) 1.97 2.49 -2.08 -2.09 -2.05 -2.09 0.31", "98 (InGa2Zn) 1.88 2.54 -2.06 -1.89 -2.18 -2.07 0.15", "99 (Ga2Zn) 1.80 2.14 -3.64 -3.42 -3.78 -3.65 0.75", "100 (In2Ga) 1.83 2.17 5.37 5.01 5.57 5.38 0.56", "101 (In2Ga2) 1.85 2.38 -4.02 -3.85 -4.13 -4.02 0.36", "102 (Ga2Zn) 1.81 1.93 4.59 4.25 4.77 4.60 0.70", "103 (In3Zn) 1.96 2.20 -2.46 -2.27 -2.65 -2.44 0.22", "104 (Ga2Zn) 1.81 1.96 4.21 3.89 4.38 4.22 0.60", "105 (InGaZn) 1.81 2.08 -5.21 -4.99 -5.40 -5.21 0.85", "106 (InGaZn) 1.87 2.14 -4.42 -4.19 -4.60 -4.43 0.73", "107 (In3) 2.08 2.14 4.37 4.04 4.62 4.36 0.24", "108 (InGa2Zn) 1.85 2.22 2.45 2.39 2.52 2.45 0.79", "109 (Ga2) 1.83 1.89 -4.61 -4.38 -4.75 -4.62 0.69", "110 (In2GaZn) 1.93 2.40 -2.27 -2.21 -2.30 -2.26 0.75", "111 (In2Ga) 1.84 2.10 3.97 3.62 4.25 3.97 0.37", "112 (InGaZn) 1.84 2.09 4.44 4.17 4.61 4.44 0.47", "113 (InGa2Zn) 1.91 2.22 2.72 2.59 2.86 2.74 0.90", "114 (InGaZn) 1.81 2.13 5.43 5.04 5.65 5.43 0.74", "115 (InGaZn) 1.89 2.09 -3.96 -3.66 -4.24 -3.96 0.73", "116 (In2Zn) 1.95 2.08 5.32 4.83 5.64 5.31 0.70", "117 (In2GaZn) 1.87 2.24 4.06 3.85 4.23 4.06 0.48", "118 (InGa2) 1.84 2.15 4.59 4.38 4.74 4.60 0.56", "119 (In2Ga) 1.79 2.19 6.21 5.79 6.45 6.20 0.06", "120 (Ga2Zn) 1.84 2.07 5.87 5.60 6.03 5.89 0.49", "121 (InGa2) 1.83 2.13 4.56 4.24 4.77 4.57 0.34", "122 (Ga2Zn) 1.84 1.99 4.13 3.76 4.34 4.14 0.88", "123 (In2Ga2) 1.86 2.29 3.45 3.24 3.61 3.44 0.40", "124 (InGa2) 1.84 2.07 5.73 5.30 6.00 5.73 0.34", "125 (Ga2) 1.77 1.82 5.36 5.05 5.55 5.37 0.38", "126 (InGaZn) 1.85 2.11 3.91 3.66 4.09 3.91 0.47", "127 (Ga3) 1.86 2.09 4.20 3.91 4.37 4.21 0.54", "128 (In3Zn) 2.04 2.20 -1.92 -1.80 -2.08 -1.92 0.92", "129 (In2Ga) 1.81 2.18 4.60 4.20 4.87 4.61 0.71", "130 (InGa2) 1.84 2.12 5.61 5.27 5.81 5.62 0.16", "131 (InGa2) 1.84 2.29 5.59 5.22 5.83 5.61 0.51", "132 (Ga3) 1.86 1.93 4.89 4.62 5.06 4.91 0.15", "133 (In2GaZn) 1.84 2.48 -1.99 -1.90 -2.06 -2.00 0.73", "134 (In3Zn) 2.03 2.34 3.18 2.91 3.39 3.18 0.39", "135 (In2GaZn) 1.95 2.34 2.81 2.72 2.83 2.79 0.62", "136 (InGa2) 1.85 2.16 5.42 5.05 5.66 5.43 0.21", "137 (In4) 2.11 2.33 -1.65 -1.56 -1.72 -1.65 0.64", "138 (InGa2) 1.86 2.16 5.46 5.14 5.63 5.47 0.39", "139 (In2Ga) 1.85 2.14 4.30 4.04 4.42 4.30 0.27", "140 (In2Ga) 1.82 2.23 -3.16 -2.98 -3.31 -3.16 0.42", "141 (In3Zn) 2.09 2.24 -3.89 -3.70 -4.05 -3.86 0.35", "142 (In2Ga2) 1.88 2.61 4.58 4.29 4.74 4.58 0.53", "143 (InGaZn) 1.91 2.14 2.98 2.82 3.11 2.96 0.52", "144 (In2Ga) 1.84 2.19 5.34 5.01 5.57 5.36 0.72", "145 (In2Ga) 1.84 2.15 5.03 4.66 5.26 5.03 0.51", "146 (InGa2Zn) 1.86 2.33 -3.02 -2.87 -3.14 -3.03 0.66", "147 (InGaZn) 1.81 2.06 5.13 4.68 5.38 5.14 0.38", "148 (InGa2) 1.82 2.14 4.13 3.78 4.35 4.15 0.87", "149 (InGaZn) 1.86 2.11 5.27 4.95 5.43 5.27 0.77", "150 (In2GaZn) 1.98 2.15 -1.79 -1.70 -1.87 -1.79 0.53", "151 (InGa2) 1.84 2.18 5.78 5.45 5.97 5.80 0.25", "152 (InGaZn) 1.84 2.07 5.49 5.18 5.67 5.49 0.83", "153 (InGa2Zn) 1.88 2.61 -4.40 -4.22 -4.54 -4.42 0.74", "154 (Ga2) 1.84 1.84 4.97 4.75 5.13 4.99 0.68", "155 (InGaZn2) 1.88 2.11 -1.38 -1.32 -1.38 -1.37 0.85", "156 (Ga2Zn) 1.86 1.95 5.07 4.83 5.20 5.07 0.28", "157 (InGa2) 1.85 2.14 5.46 5.04 5.71 5.48 0.32", "158 (In2Ga) 1.86 2.17 4.53 4.28 4.70 4.53 0.69", "159 (InGa2Zn) 1.89 2.18 2.10 2.03 2.19 2.10 0.95", "160 (In2GaZn) 1.89 2.32 3.41 3.19 3.58 3.42 0.57", "161 (InGa2) 1.83 2.16 5.63 5.28 5.85 5.65 0.25", "162 (InGa2) 1.84 2.21 -2.87 -2.70 -2.99 -2.88 0.83", "163 (In2Zn2) 2.03 2.16 3.07 2.82 3.22 3.06 0.85", "164 (In3Ga) 2.08 2.22 -1.85 -1.70 -1.95 -1.85 0.89", "165 (InGaZn) 1.84 2.04 4.54 4.18 4.77 4.55 0.69", "166 (In2Zn) 1.96 2.08 4.80 4.49 5.00 4.79 0.53", "167 (Ga2Zn) 1.87 1.98 5.79 5.54 5.92 5.80 0.12", "168 (InGaZn2) 1.84 2.19 -4.90 -4.70 -5.06 -4.90 0.33", "169 (GaZn2) 1.77 1.88 4.21 3.83 4.44 4.23 0.70", "170 (InGa2) 1.84 2.25 -5.47 -5.22 -5.62 -5.47 0.96", "171 (InGa2) 1.83 2.12 5.38 5.02 5.61 5.39 0.52", "172 (In2Ga2) 1.92 2.26 -1.16 -1.18 -1.11 -1.17 0.54", "173 (In2Ga) 1.84 2.12 4.82 4.40 5.08 4.82 0.18"], "mean_size_of_C_Q_MHz": {"all": {"r²SCAN": 4.23, "LAK": 3.97, "HSE06": 4.41, "semicore r²SCAN": 4.24}, "the 3 with 2 metals": {"r²SCAN": 4.98, "LAK": 4.73, "HSE06": 5.14, "semicore r²SCAN": 4.99}, "the 69 with 3 metals": {"r²SCAN": 4.83, "LAK": 4.51, "HSE06": 5.03, "semicore r²SCAN": 4.83}, "the 30 with 4 metals": {"r²SCAN": 2.8, "LAK": 2.65, "HSE06": 2.9, "semicore r²SCAN": 2.8}}}, "run_times": ["r²SCAN ground state, with core levels and field gradients, in VASP (174 atoms): 748 s on 16 vCPUs (AMD EPYC).", "LAK ground state, with core levels and field gradients, in VASP (174 atoms): 1,134 s on 16 vCPUs (Intel Xeon).", "HSE06 ground state, with core levels and field gradients, in VASP (174 atoms): 3,358 s on 16 vCPUs (Intel Xeon).", "semicore r²SCAN ground state, with core levels and field gradients, in VASP (174 atoms): 2,633 s on 16 vCPUs (Intel Xeon)."]}